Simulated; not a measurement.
{"formula": "FeCo5Ga4", "space_group": "P4/mmm", "property": "Bader charges", "method": {"name": "r²SCAN, with Bader's analysis of the density", "program": "our DFT code", "known_error": "In our tests on over 100 crystals, our DFT code's and VASP's mean charges of an element differed by 0.01 e in the median, and by about 0.3 e at most, in perchlorates, where our DFT code's match a calculation with all the electrons."}, "notes": ["Sites are numbered by element in the order of the structure's list, and are given only where an element's atoms differ by 0.05 e or more.", "A Bader charge is not an oxidation state: in a salt it's usually smaller, and in an alloy it also counts how the atoms share the space.", "Our own script averages the atoms' charges, and gives any maximum of the density on a bond between two like atoms of a non-metal or metalloid to those atoms.", "Electrons between the atoms, as in an electride, count as an atom's unless the density has a maximum there.", "The remaining notes are on the crystal's structure and ground state.", "r²SCAN puts the magnetic metals Cr, Fe and Co too low in energy beside many of their compounds, so one that has been made can seem unstable, most of all where that element is among its competing phases.", "r²SCAN can give a metal moments that are too large, or that the real one lacks, and can choose the wrong order."], "values": {"mean_charges_e": {"Fe": 0.34, "Co": -0.3, "Ga": 0.29}, "charges_of_unlike_sites_e": {"Co1": -0.33, "Co2": -0.26, "Co3": -0.34, "Ga1": 0.27, "Ga2": 0.32}, "mean_basin_volumes_Å3": {"Fe": 10.7, "Co": 11.9, "Ga": 11.5}}, "structure": {"cell": {"a": 2.885, "c": 13.982}, "sites": [["Fe", "1a", 0, 0, 0], ["Co", "1d", 0.5, 0.5, 0.5], ["Co", "2h", 0.5, 0.5, 0.0969], ["Co", "2h", 0.5, 0.5, 0.2996], ["Ga", "2g", 0, 0, 0.1991], ["Ga", "2g", 0, 0, 0.3999]], "relaxed_in": "r²SCAN", "starting_structure": "a calculated one from the Alexandria database"}, "ground_state": {"method": "r²SCAN", "program": "our DFT code", "energy_above_hull_meV_per_atom": 14, "magnetic_order": "ferrimagnetic"}, "run_times": {"this_property": ["Our DFT code, r²SCAN single point with Bader charges (10 atoms, 864 k-points, spin-polarised): 39 s on 16 vCPUs (AMD EPYC)."]}}